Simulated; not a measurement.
{"material": "amorphous In₅₆Ga₄₄ oxide", "family": "amorphous oxide semiconductors", "design": {"base": "In", "second": "Ga", "second_percent": 44, "third": null, "third_percent": 0, "fourth": null, "fourth_percent": 0}, "nominal_atomic_percent": {"Ga": 17.6, "In": 22.4, "O": 60.0}, "method": "One cell of this glass, which learned potentials quenched from the melt and DFT then relaxed. One cell's values scatter about the glass's. Springs kept the hot anions from pairing. So fast a quench leaves more disorder than a real glass has, and the composition may really crystallise or unmix. VASP then calculated the cells in r²SCAN+rVV10 at one k-point, without spin. A cell counts as relaxed if no force is over 0.15 eV/Å. A learned potential proposes how the ions follow a strain or a field, and directions in which it slides are pinned. That can leave one cell's modulus a fifth too high. The moduli are Voigt's averages, an upper bound. Neighbours are counted within 1.32 times the cation's usual distance to its three nearest anions, and their means are over the cations. The mean bond length averages each kind of bond's median. The formation energy is from the elements' crystals and molecules, whose runs had their own cutoff and k-meshes, with no correction. The electrons' responses are plain r²SCAN's. The spectrum is of independent electrons on a finer mesh, with the empty bands raised by HSE06's shift. Tauc's line is fitted where α is 30,000 to 200,000 per cm, and no gap is given where it ends well below the cells' lowest transitions. The index is at 633 nm, from ε∞ in a finite field, with that spectrum's dispersion.", "check_against_measurements": {"summary": "Against measurements on dense films and bulk glasses of oxides and oxynitrides, this method's mean error, and its root-mean-square error in a change, were: density 1% low and 5% (45 cases); Young's modulus 18% low and 21% (29 cases); index 1% high and 3% (34 cases); dielectric constant κ 3% low and 37% (76 cases); Tauc gap 13% low and 23% (31 cases, and 1 with no value). Over amorphous materials of all sorts, they were 1% high and 2% for 50 bond lengths, and 1% high and 13% for 53 coordination numbers. No formation energy or thermal conductivity was compared.", "properties": {"density": {"bar": "met", "least_change_taken_as_resolved": "12%"}, "Young's modulus": {"bar": "missed, with an error in a change of 21% (23% among films), against a bar of 11% and 64% for predicting no change", "least_change_taken_as_resolved": "26%"}, "refractive index": {"bar": "missed, with an error in a change of 4.1% among films, against a bar of 3.5% and 19% for predicting no change", "least_change_taken_as_resolved": "7%"}, "dielectric constant κ": {"bar": "missed, with an error in a change of 37% (45% among films), against a bar of 15% and 90% for predicting no change", "least_change_taken_as_resolved": "57%"}, "mean bond length": {"bar": "missed, with an error in a change of 2.7% among films, against a bar of 2% and 22% for predicting no change", "least_change_taken_as_resolved": "4%"}, "mean coordination number": {"bar": "missed, with an error in a change of 13% (15% among films), against a bar of 10% and 69% for predicting no change", "least_change_taken_as_resolved": "17%"}}}, "atoms_in_the_cell": {"Ga": 18, "In": 22, "O": 60}, "density_g_per_cm3": 6.207, "youngs_modulus_gpa": 99.382, "mean_coordination": 5.15, "mean_bond_length_angstrom": 2.055, "formation_energy_ev_per_atom": -1.878, "bulk_modulus_gpa": 117.744, "shear_modulus_gpa": 36.556, "failures": [], "structure_from_the_learned_potential": {"cubic_cell_side_angstrom": 10.836, "positions_angstrom": {"Ga": [[2.945, 8.726, 3.638], [0.686, 9.238, 2.249], [8.133, 6.473, 3.85], [10.193, 1.749, 9.417], [1.729, 5.254, 5.868], [6.257, 0.758, 3.122], [5.029, 10.09, 8.611], [3.582, 7.542, 7.994], [9.21, 5.337, 6.075], [0.097, 1.61, 1.765], [9.494, 10.282, 8.071], [8.303, 4.252, 8.832], [9.147, 0.047, 3.045], [3.023, 5.634, 0.376], [10.328, 8.284, 10.354], [3.803, 5.667, 3.484], [0.832, 10.341, 5.169], [7.589, 1.085, 5.918]], "In": [[5.149, 4.912, 9.145], [0.667, 7.628, 7.263], [3.958, 10.768, 0.849], [8.492, 3.534, 3.557], [10.692, 2.345, 6.436], [4.969, 7.783, 0.003], [5.349, 7.115, 5.856], [2.518, 2.684, 4.131], [1.966, 10.462, 9.092], [2.799, 2.49, 7.769], [2.108, 2.937, 0.239], [6.25, 1.936, 8.44], [7.501, 7.382, 8.751], [5.374, 3.402, 1.538], [7.988, 5.769, 0.931], [4.312, 10.776, 5.855], [6.113, 8.639, 3.122], [0.256, 4.99, 9.42], [0.553, 6.125, 2.52], [7.372, 10.175, 10.769], [8.867, 8.894, 5.493], [5.654, 3.502, 5.569]], "O": [[10.763, 9.427, 6.513], [0.988, 1.292, 4.996], [0.077, 7.011, 9.172], [10.419, 9.719, 3.868], [5.512, 9.3, 1.263], [9.566, 1.869, 2.96], [3.573, 0.503, 7.851], [1.967, 3.878, 9.168], [9.174, 5.11, 10.25], [2.159, 8.669, 8.14], [6.179, 0.329, 6.975], [10.498, 10.668, 1.54], [7.377, 7.184, 2.34], [6.227, 8.881, 9.405], [2.65, 6.638, 6.614], [5.102, 1.395, 1.834], [7.234, 4.047, 1.893], [2.578, 9.782, 5.094], [4.342, 7.582, 3.969], [8.011, 10.595, 4.591], [2.587, 1.015, 10.569], [4.702, 3.369, 7.777], [5.219, 10.325, 3.971], [4.105, 1.999, 5.315], [8.463, 8.829, 7.552], [9.265, 0.789, 6.743], [6.801, 3.586, 9.603], [3.76, 9.442, 9.99], [8.674, 0.638, 9.415], [4.689, 5.272, 5.131], [1.357, 7.815, 3.446], [1.711, 2.318, 2.243], [2.537, 9.787, 2.156], [9.848, 3.312, 8.382], [4.655, 8.895, 7.038], [1.852, 3.449, 6.155], [3.601, 6.52, 9.691], [7.03, 7.861, 4.88], [9.8, 3.766, 5.259], [5.757, 0.552, 9.885], [0.164, 7.844, 1.153], [0.16, 5.625, 6.851], [9.518, 6.931, 5.035], [7.262, 2.795, 6.775], [8.503, 8.307, 10.498], [10.795, 2.465, 0.135], [10.776, 9.831, 9.404], [6.403, 6.244, 10.39], [9.431, 5.432, 2.65], [3.922, 6.489, 1.692], [4.015, 3.873, 3.003], [5.397, 6.565, 7.845], [1.946, 5.193, 3.993], [1.329, 5.089, 0.742], [7.585, 10.721, 2.018], [0.807, 1.35, 8.209], [8.181, 5.663, 7.633], [4.055, 4.033, 0.051], [6.887, 2.112, 4.249], [7.545, 5.009, 4.831]]}}, "structure_relaxed_by_dft": {"cubic_cell_side_angstrom": 10.824, "positions_angstrom": {"Ga": [[2.99, 8.735, 3.62], [0.699, 9.217, 2.255], [8.153, 6.477, 3.851], [10.164, 1.729, 9.403], [1.73, 5.223, 5.869], [6.237, 0.788, 3.132], [5.002, 10.066, 8.603], [3.574, 7.541, 7.968], [9.2, 5.314, 6.079], [0.09, 1.6, 1.764], [9.482, 10.261, 8.06], [8.268, 4.222, 8.819], [9.132, 0.03, 3.045], [2.982, 5.649, 0.354], [10.306, 8.271, 10.353], [3.805, 5.672, 3.475], [0.841, 10.324, 5.164], [7.587, 1.102, 5.916]], "In": [[5.125, 4.903, 9.132], [0.661, 7.609, 7.243], [3.967, 10.785, 0.825], [8.491, 3.545, 3.548], [10.699, 2.338, 6.42], [4.938, 7.772, 0.018], [5.37, 7.104, 5.839], [2.533, 2.687, 4.115], [1.953, 10.448, 9.083], [2.794, 2.478, 7.804], [2.096, 2.957, 0.252], [6.255, 1.912, 8.457], [7.47, 7.357, 8.743], [5.384, 3.429, 1.499], [7.995, 5.795, 0.924], [4.31, 10.774, 5.852], [6.166, 8.679, 3.114], [0.231, 4.981, 9.367], [0.567, 6.116, 2.528], [7.347, 10.15, 10.765], [8.869, 8.885, 5.498], [5.652, 3.507, 5.593]], "O": [[10.748, 9.429, 6.525], [0.978, 1.29, 4.949], [0.087, 7.014, 9.16], [10.401, 9.678, 3.874], [5.493, 9.296, 1.261], [9.523, 1.861, 2.939], [3.569, 0.493, 7.838], [1.964, 3.89, 9.156], [9.15, 5.108, 10.224], [2.148, 8.684, 8.089], [6.179, 0.337, 6.97], [10.479, 10.639, 1.538], [7.398, 7.204, 2.336], [6.207, 8.86, 9.399], [2.641, 6.626, 6.596], [5.106, 1.424, 1.822], [7.235, 4.071, 1.895], [2.59, 9.769, 5.096], [4.388, 7.576, 3.949], [7.994, 10.578, 4.596], [2.607, 1.054, 10.516], [4.7, 3.345, 7.779], [5.199, 10.322, 3.964], [4.131, 1.996, 5.274], [8.455, 8.794, 7.555], [9.262, 0.793, 6.736], [6.77, 3.564, 9.632], [3.723, 9.42, 9.987], [8.62, 0.631, 9.398], [4.685, 5.262, 5.134], [1.399, 7.8, 3.444], [1.708, 2.313, 2.241], [2.545, 9.804, 2.143], [9.828, 3.295, 8.366], [4.663, 8.88, 7.014], [1.869, 3.415, 6.16], [3.581, 6.523, 9.655], [7.053, 7.863, 4.877], [9.809, 3.755, 5.236], [5.72, 0.539, 9.901], [0.163, 7.818, 1.162], [0.163, 5.582, 6.88], [9.551, 6.922, 5.054], [7.27, 2.814, 6.808], [8.475, 8.274, 10.508], [10.778, 2.453, 0.128], [10.751, 9.837, 9.423], [6.373, 6.228, 10.393], [9.429, 5.431, 2.653], [3.877, 6.514, 1.677], [4.02, 3.883, 2.969], [5.409, 6.545, 7.827], [1.944, 5.166, 3.99], [1.294, 5.078, 0.738], [7.552, 10.669, 2.037], [0.803, 1.331, 8.195], [8.165, 5.651, 7.63], [4.036, 4.052, 0.04], [6.893, 2.129, 4.266], [7.541, 5.015, 4.84]]}}, "run_times": ["melt and quench on the learned potential PET-MAD-S 1.6 (with VASP's single points, to correct its pressure), 6 runs (100 atoms): 2,728 to 7,718 s each on 16 vCPUs (AMD EPYC).", "r²SCAN+rVV10 relaxation in VASP, 6 runs (100 atoms): 2,694 to 5,645 s each on 16 vCPUs (AMD EPYC, Intel Xeon).", "r²SCAN response to a field in VASP, 4 runs (100 atoms): 1,838 to 3,862 s each on 16 vCPUs (AMD EPYC).", "r²SCAN+rVV10 force constants in VASP, 4 runs (100 atoms): 1,578 to 3,280 s each on 16 vCPUs (AMD EPYC, Intel Xeon).", "r²SCAN+rVV10 elastic constants in VASP, 6 runs (100 atoms): 2,296 to 4,958 s each on 16 vCPUs (AMD EPYC, Intel Xeon).", "HSE06 levels in VASP, 4 runs (100 atoms): 258 to 480 s each on 16 vCPUs (AMD EPYC).", "r²SCAN optical spectrum in VASP, 4 runs (100 atoms): 1,390 to 2,094 s each on 16 vCPUs (AMD EPYC)."]}